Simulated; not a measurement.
{"formula": "Ca4InSi3", "space_group": "Pmm2", "property": "optical response and colour of a metal", "method": {"name": "r²SCAN", "program": "dft", "known_error": "In our tests on 21 metals, its reflectance near 633 nm missed the measured one by 4 percentage points in the median, but by 19 to 28 in copper, TiN and AuAl₂, and in an earlier test by 38 in VN."}, "notes": ["The spectrum is that of independent particles, without local fields or spin–orbit coupling. The free electrons' damping isn't calculated, but taken as 0.1 eV. The transitions between bands are smeared by 0.1 eV, and their lifetimes, which would smooth peaks and dips, are left out.", "A reflectance is a flat surface's at normal incidence, and the colour is that of its mirror reflection in daylight. They and ε are means over polarisations. The film is free-standing and has that mean ε, and the sunlight is AM1.5G. The sphere is far smaller than the wavelength, and a value for a range is a mean over photon energy.", "The lowest plasmon is taken as the first energy at which ε₁ rises through zero with an ε₂ under 2, or under 5 if that zero is sharp. The strongest peak of energy loss can lie far higher. Over 8 eV ε₁ often grazes zero, so the plasmon can be many eV wide, and another zero could have counted. Its energy hasn't been tested against measurement."], "structure": {"cell": {"a": 4.109, "b": 4.553, "c": 10.951}, "sites": [["Ca", "1a", 0, 0, 0], ["Ca", "1b", 0, 0.5, 0.4819], ["Ca", "1c", 0.5, 0, 0.264], ["Ca", "1d", 0.5, 0.5, 0.7719], ["In", "1a", 0, 0, 0.6992], ["Si", "1b", 0, 0.5, 0.1945], ["Si", "1c", 0.5, 0, 0.5455], ["Si", "1d", 0.5, 0.5, 0.0644]], "relaxed_in": "r²SCAN", "starting_structure": "a guess, made by putting other elements into a known structure and scaling its cell"}, "values": {"unscreened_plasma_energy_of_free_electrons_eV": 2.45, "least_unscreened_plasma_energy_over_polarisations_eV": 0.6, "polarisation_of_plasmon_and_onset": "along b", "lowest_plasmon_eV": 12.82, "interband_onset_eV": null, "reflectance_percent": {"450 nm": 46, "550 nm": 41, "633 nm": 39, "650 nm": 39}, "permittivity_at_633_nm": {"ε1": 8.1, "ε2": 13}, "interband_ε2": {"0.5 eV": 4.0, "0.75 eV": 7.8, "1 eV": 11, "1.25 eV": 7.8, "1.5 eV": 9.6, "2 eV": 13, "3 eV": 14, "5 eV": 6.7}, "colour_CIELAB": {"L*": 70, "a*": -2, "b*": -5, "C*": 5}, "sunlight_absorbed_by_an_opaque_piece_percent": 58, "daylight_through_a_10_nm_film_percent": 32, "width_of_hyperbolic_range_eV": 0.34, "absorption_of_a_small_sphere_in_water_um2_per_um3": {"400 to 700 nm": 13, "700 to 1350 nm": 5.9}, "mean_interband_ε2_from_800_to_2500_nm": 8.3}, "ground_state": {"method": "r²SCAN", "program": "dft", "energy_above_hull_meV_per_atom": 32, "magnetic_order": "none"}, "notes_on_the_results": {"notes": ["The free electrons' plasma energy is 2.45 eV (2.5 along a, 3.4 along b and 0.6 along c). The plasmon is given for light polarised along b, where the crystal conducts best. That polarisation's ε₁ first rises through zero at 0.95 eV, but with an ε₂ of 8.9 that is too damped to count as a plasmon. The lowest zero that is sharp, or has little loss, is the plasmon at 12.82 eV.", "Up to 8 eV, the mean ε₂ of the transitions between bands has local peaks of 11 at 1.0 eV, 14 at 1.8 eV and 16 at 2.6 eV. For light polarised along b, the ε₂ of the transitions between bands is already over 1 at 0.3 eV, the lowest energy that is looked at, so no onset is given. A clear window, in which it stays under 1 just above the plasmon, is looked for only where the plasmon lies under 5 eV.", "At 633 nm, by axis, ε is 6.4 + 25i along a, 5.0 + 5.3i along b and 13 + 9.5i along c. Depending on the polarisation, it reflects 54% along a, 25% along b and 38% along c, a contrast of 29 points.", "Between 0.5 and 5 eV, a small sphere of it in water absorbs with its most prominent peak at 1.21 eV, where its cross-section for each volume is 7.2 μm² per μm³ and ε is −0.11 + 6.8i for the polarisation that absorbs most. By 5 eV that cross-section has risen further, to 73. The sphere's plasmon needs ε₁ near −3.5 and a small ε₂.", "From 0.3 eV, the lowest energy that is looked at, to 0.64 eV the crystal is hyperbolic: ε₁ is negative for one polarisation and positive for another, and in both larger in size than ε₂. The loss matters least at 0.41 eV, where ε is −11 + 9.7i along a, −51 + 18i along b and 20 + 4.0i along c. Its upper end is set by the negative ε₁, and just beyond it ε is −9.4 + 10i along b."]}, "run_times": {"this_property": ["r²SCAN single point with independent-particle optics (8 atoms, 288 k-points, 144-point k-mesh for the optics, 110 bands, k·p interpolation between the k-points): 92 s on 4 vCPUs (AMD EPYC)."]}}